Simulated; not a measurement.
{"title": "H₂O breaking the Hf–N back bond of (*N)₂HfF₂, on β-Si₃N₄(0001) with 6.0 NH₂ and 6.0 NH per nm² (after 1 HF)", "sort": "cleavage of a back bond", "process": "chemical etching, by neutral molecules or atoms in a vacuum, with no ions, light or solvent", "equation": "(*N)₂HfF₂ + H₂O(g) → (*N)HfF₂(OH) + *NH", "notation": "A star marks an atom that is bound to the rest of the solid, a dot a dangling bond, and (g) one molecule or atom in the gas.", "surface": "β-Si₃N₄(0001) with 6.0 NH₂ and 6.0 NH per nm². Hf took the place of the reacting Si atom. On the reacting Hf atom, F took the place of NH₂. The surface had already been through (*N)₂(*NH)HfF + HF(g) → (*N)₂HfF₂···*NH₂. Each earlier step gave the lowest such product that a search found, whatever its barrier. The reacting atom also has a dative bond to *NH, which the step's equation leaves out. The reacting atom also has a dative bond to *NH₂, which the step's equation leaves out.", "molecules": ["H₂O, water"], "series": [{"series": "A molecule breaks one of a surface atom's bonds (the proton's relay: none; the surface: β-Si₃N₄(0001) with 6.0 NH₂ and 6.0 NH per nm²; the site: 1; the bond: to *N (a back bond); the atom's end groups: F₂; the atom's bonds to the solid: 2; the earlier steps: 1 × HF; the reacting element: Hf)", "what_changes": "the etchant", "here": "H₂O"}, {"series": "A molecule breaks one of a surface atom's bonds (the etchant: H₂O; the proton's relay: none; the surface: β-Si₃N₄(0001) with 6.0 NH₂ and 6.0 NH per nm²; the site: 1; the bond: to *N (a back bond); the atom's end groups: F₂; the atom's bonds to the solid: 2; the earlier steps: 1 × HF)", "what_changes": "the reacting element", "here": "Hf"}, {"series": "A molecule breaks one of a surface atom's bonds (the etchant: H₂O; the proton's relay: none; the surface: β-Si₃N₄(0001) with 6.0 NH₂ and 6.0 NH per nm²; the site: 1; the atom's end groups at first: F; the reacting element: Hf; the kind of bond: one to the solid; the earlier steps' gas: HF)", "what_changes": "the number of earlier steps on that atom", "here": "1, (*N)₂HfF₂, bond to *N (a back bond)"}], "method": {"slab": "The slab was cut from the bulk crystal, with five atomic planes. Its lowest layers are held at the bulk's places, and their cut bonds are capped with H. Its top was annealed with the learned potential PET-MAD-S 1.6, and r²SCAN+rVV10 then chose among several forms. For this record DFT relaxed all but the 60 held atoms of the slab's 159 (HfSi₄₄N₆₈H₄₄F₂), in a periodic cell of 13.16 by 13.16 Å at 120° (1.50 nm²) that is 25 Å high. The cell's sides and the held atoms' places were set beforehand, with our DFT code, another plane-wave PAW code.", "dft": "Plane-wave PAW DFT in VASP 6.6.1, with a cutoff of 500 eV, the Γ point alone, Gaussian smearing of 0.01 eV and a dipole correction. Each gas is one molecule in a box, at the same cutoff. The PAW datasets are VASP's F_GW_new, H_GW, Hf_sv_GW, N_GW_new, O_GW_new and Si, whose projectors are applied in real space on slabs. Structures were converged on r²SCAN+rVV10's own forces, to 0.03 eV/Å unless a doubt says otherwise, by our optimiser, in which a learned potential only chooses the next point. Each energy is then a single point from a fresh start, with its total moment held at a whole number. Where a closed shell on a slab had orbitals that polarise easily, or a narrow gap, a start with opposed moments was tried too, and a triplet if that won, if the gap was narrow or, in r²SCAN+rVV10, if one atom had filled and empty levels close together. A molecule with a small gap was tried at other total moments. Other methods began from r²SCAN+rVV10's moments, and on a slab kept an open shell's total. The lowest state is given, and that search can miss a lower one. The values in HSE06-D3(BJ), rev-vdW-DF2 and RPBE are such single points on r²SCAN+rVV10's structures, and not those methods' own minima or saddles. RPBE has no dispersion term, so can put a state that dispersion binds, as it does a large adsorbed molecule, far too high. Short launches in RPBE start each run, seed its spins, and print the charges of r²SCAN+rVV10's orbitals, which they then hold still. Their energies and forces, of which VASP can warn, aren't used. HSE06's exact exchange is on VASP's coarser grid (PRECFOCK = Fast), which by an estimate puts about 1% of such cases off by 0.02 to 0.05 eV, or over 10% of a small value.", "search": "Paths were searched with the potential PET-MAD (PET-MAD-S 1.6, learned from r²SCAN without spin), with D3(BJ) added. From 2 choices of reacting atoms it relaxed 168 poses with the bonds half made, tried to climb from 20 of them to saddles, and drove the bonds from 16 other starts, and found 19 paths, repeats included. 3 of the lowest paths were then tried in DFT. The record gives one that runs downhill from the gas if there is one, and otherwise the lowest, preferring those without side reactions. Each saddle has a negative curvature in DFT, and was followed down on both sides. A lower path, or another reaction altogether, may exist. Any barrier between the gas and the path's start wasn't searched for in DFT. Beside those counts, a second search from 28 new starts, with another learned potential, offered DFT one further path. The lowest product was also sought by a second search, from new starts. Adsorbed forms were then sought again, by 114 relaxations on PET-MAD, this time also keeping those in which a proton passes to a base. DFT relaxed none of the new forms.", "zero_point_terms": "They are harmonic, from the vibrations of 7 atoms at and around the reacting bonds, with all the others held. DFT's are from central differences of 0.03 Å, which soften the turning of an X–H, so that a free H₂'s or HF's reads up to about 200i cm⁻¹. "}, "known_errors": ["Where 17 saddles from the same search were set against experiments, mostly for small molecules on silicon and metals, r²SCAN+rVV10's energy from the gas was off by 0.38 eV on average (70% of their mean size), and too low in 16. Against seven measured activation energies of eliminations from silanes, halodisilanes and germanes in the gas, r²SCAN+rVV10 with zero-point terms was off by 0.18 eV on average (8%), and missed our mark on the changes between like reactions (0.28 eV off, or about 100% of their mean size). On those molecules ωB97M-V (7%) and CCSD(T) (5%) met our marks. The highest step of one atom's removal didn't predict the measured activation energies of eight whole etches of Si and SiO₂, and missed our mark. Three of those, all by halogens or their atoms, had a stage for which no path to a stable product was found, and the other five were off by 0.8 eV on average (about 80%). These checks, and any counts of repeated searches, are from calculations in our DFT code, another code. The quickest 26 of 28 steps that were searched afresh in both codes had the same sort of outcome, though in one a search found only a part of the path. Their r²SCAN+rVV10 barriers and other energies differed by a mean 0.018 eV (under 2%), and by at most 0.05 eV but for two reaction energies (0.13 and 0.28 eV), whose searches probably found different products. The other 2 weren't compared.", "In a random 44 steps with a whole barrier, a harder search from another seed moved that by a mean 0.04 eV (3%), and lowered no highest saddle by over 0.05 eV, but in two it found only a barrier 0.3 or 0.5 eV (5 or 48%) higher. Of eight with a partial or stray path, it lowered one by 1.05 eV (75% of those barriers' mean). Of 11 with no barrier, it gave a saddle in one. ", "Energies are electronic ones, extrapolated to no smearing, with no zero-point, thermal or entropy terms and no spin–orbit coupling. They hold for this slab and coverage, and the slab's size wasn't varied for this case.", "A lower adsorbed form may still lie nearby. ", "A surface that earlier steps prepared may not be in its lowest form. "], "doubts": ["The crystal's own narrow channels run straight through the slab, to its held back.", "Some of these results are doubtful; see the notes after them."], "reacting_bonds": {"mechanism_searched": "The reacting Hf atom gains OH, and the N atom from which it parts gains H.", "site_and_mechanism": "directly", "bonds_to_form": ["Hf85–O160", "N79–H161"], "bonds_to_break": ["O160–H161", "Hf85–N79"]}, "outcome": "Two saddles were found on the path.", "values": [{"quantity": "barrier", "definition": "The energy of saddle 1 less that of the adsorbed complex. It's the path's largest rise from a minimum to a later saddle. The path itself starts 0.53 eV above the latter, and no barrier between those two was calculated.", "eV": {"r²SCAN+rVV10": 1.25, "HSE06-D3(BJ)": 1.32, "rev-vdW-DF2": 1.28, "RPBE": 1.77}, "agreement": "The slab's 3 methods with dispersion span 0.07 eV, or 6% of r²SCAN+rVV10's value.", "zero_point_term_to_add_eV": {"r²SCAN+rVV10": -0.09}}, {"quantity": "saddle's energy from the gas", "definition": "The energy of saddle 1 less that of the reactants apart. It's negative where the saddle lies below the gas's level.", "eV": {"r²SCAN+rVV10": 0.57, "HSE06-D3(BJ)": 0.72, "rev-vdW-DF2": 0.71, "RPBE": 1.56}, "agreement": "The slab's 3 methods with dispersion agree on the sign, and span 0.15 eV, or 26% of r²SCAN+rVV10's value. RPBE, without dispersion, has the same sign as r²SCAN+rVV10.", "zero_point_term_to_add_eV": {"r²SCAN+rVV10": 0.0}}, {"quantity": "reverse barrier", "definition": "The energy of saddle 1 less that of the path's end. It's the largest such rise on the way back from the path's end.", "eV": {"r²SCAN+rVV10": 1.58, "HSE06-D3(BJ)": 1.61, "rev-vdW-DF2": 1.63, "RPBE": 2.21}, "agreement": "The slab's 3 methods with dispersion span 0.05 eV, or 3% of r²SCAN+rVV10's value.", "zero_point_term_to_add_eV": {"r²SCAN+rVV10": -0.1}}, {"quantity": "adsorption energy", "definition": "The energy of the adsorbed complex less that of the reactants apart. It's negative where the gas binds, before it reacts. Only places near the reacting sites were searched.", "eV": {"r²SCAN+rVV10": -0.68, "HSE06-D3(BJ)": -0.6, "rev-vdW-DF2": -0.58, "RPBE": -0.21}, "agreement": "The slab's 3 methods with dispersion agree on the sign, and span 0.10 eV, or 15% of r²SCAN+rVV10's value. RPBE, without dispersion, has the same sign as r²SCAN+rVV10.", "zero_point_term_to_add_eV": {"r²SCAN+rVV10": 0.09}}, {"quantity": "reaction energy", "definition": "The energy of the path's end less that of the reactants apart. It's negative where the step releases energy. The product is the minimum in which this path ends, and may not be the lowest.", "eV": {"r²SCAN+rVV10": -1.01, "HSE06-D3(BJ)": -0.89, "rev-vdW-DF2": -0.92, "RPBE": -0.65}, "agreement": "The slab's 3 methods with dispersion agree on the sign, and span 0.12 eV, or 12% of r²SCAN+rVV10's value. RPBE, without dispersion, has the same sign as r²SCAN+rVV10.", "zero_point_term_to_add_eV": {"r²SCAN+rVV10": 0.1}}], "rate_constants": {"about": "log₁₀ of rates in s⁻¹ over one saddle at one site, by harmonic transition-state theory. Each takes its method's energies, and r²SCAN+rVV10's quantum vibrations of the atoms that the zero-point terms cover, with those under 50 cm⁻¹ raised to that. The spread is that of the methods with dispersion. It isn't the whole error, since tunnelling, other paths, anharmonic motion and the other atoms' entropy are left out. None is given where a barrier is too low for the theory, or from a molecule that the method binds by under 3kT. They haven't been checked against measurements, and aren't rates of growth or etching.", "tables": [{"of": "From the gas over saddle 1. It's for a free site and an ideal gas at 1 Torr, and holds while adsorbed molecules mostly desorb again. None is given where they would mostly fill the site.", "rates": [{"celsius": 25, "log10_per_second": {"r²SCAN+rVV10": null, "HSE06-D3(BJ)": -10.2, "rev-vdW-DF2": -9.9, "RPBE": -24.3}}, {"celsius": 250, "log10_per_second": {"r²SCAN+rVV10": -3.8, "HSE06-D3(BJ)": -5.2, "rev-vdW-DF2": -5.0, "RPBE": -13.2}, "spread_in_decades": 1.4}, {"celsius": 600, "log10_per_second": {"r²SCAN+rVV10": -1.6, "HSE06-D3(BJ)": -2.4, "rev-vdW-DF2": -2.3, "RPBE": -7.2}, "spread_in_decades": 0.8}]}, {"of": "From the adsorbed complex over saddle 1. The molecule can desorb instead, so this doesn't rank gases by how readily they react.", "rates": [{"celsius": 25, "log10_per_second": {"r²SCAN+rVV10": -7.7, "HSE06-D3(BJ)": -8.9, "rev-vdW-DF2": -8.3, "RPBE": -16.6}, "spread_in_decades": 1.2}, {"celsius": 250, "log10_per_second": {"r²SCAN+rVV10": 0.5, "HSE06-D3(BJ)": -0.1, "rev-vdW-DF2": 0.2, "RPBE": null}, "spread_in_decades": 0.6}, {"celsius": 600, "log10_per_second": {"r²SCAN+rVV10": 4.9, "HSE06-D3(BJ)": 4.5, "rev-vdW-DF2": 4.7, "RPBE": null}, "spread_in_decades": 0.4}]}, {"of": "Backwards from the path's end over saddle 1.", "rates": [{"celsius": 25, "log10_per_second": {"r²SCAN+rVV10": -12.6, "HSE06-D3(BJ)": -13.1, "rev-vdW-DF2": -13.4, "RPBE": -23.3}, "spread_in_decades": 0.8}, {"celsius": 250, "log10_per_second": {"r²SCAN+rVV10": -1.8, "HSE06-D3(BJ)": -2.0, "rev-vdW-DF2": -2.2, "RPBE": -7.8}, "spread_in_decades": 0.4}, {"celsius": 600, "log10_per_second": {"r²SCAN+rVV10": 4.0, "HSE06-D3(BJ)": 3.9, "rev-vdW-DF2": 3.8, "RPBE": 0.4}, "spread_in_decades": 0.2}]}]}, "notes": ["A separate search over sites and conformers found no product of this equation alone that lies more than 0.05 eV below this path's."], "states": {"about": "All of these are r²SCAN+rVV10's, unless a key names another method. An atom's number is its place in the cell, and a bonded neighbour is any atom within about 1.3 times the sum of the covalent radii, which at a saddle can be a mere contact. Energies count from the surface before the step, with any arriving gas far away. An imaginary wavenumber is from DFT's curvature along a direction that the optimiser's model gave, so its size is roughly a lower limit. Stiff vibrations are the harmonic ones above 1300 cm⁻¹, of the atoms around the reacting bonds alone. A slab's gap and edges are those of the whole thin slab at its k-points, surface states and underside included, so they aren't the material's own. Where a molecule has no bound empty level, its LUMO is a state of its box. The dipole is the whole cell's, and is positive where its positive end is on top. Bader's charges are from VASP's smooth valence density, in basins that critic2 found, and in tests lay up to 0.23 e from those of our DFT code (about 6% of Si's, and 10% of H's). ", "in_order": [{"state": "the surface before the step", "is": "a minimum", "lengths_Å": {"Hf85–N79": 2.08}, "bonded_neighbours_Å": {"N79": "Si67 1.69, Si43 1.70, Hf85 2.08", "Hf85": "F157 1.99, F158 2.00, N79 2.08, N94 2.10, N99 2.26, N103 2.76"}, "bader_charges_e": {"N79": -2.15, "Hf85": 2.58}, "gap_eV": {"r²SCAN+rVV10": 3.98, "HSE06-D3(BJ)": 4.52}, "band_edges_from_the_vacuum_eV": {"r²SCAN+rVV10": {"highest_filled": -4.73, "lowest_empty": -0.75}, "HSE06-D3(BJ)": {"highest_filled": -5.33, "lowest_empty": -0.81}}, "dipole_e_Å": 0.35}, {"state": "the arriving gas", "is": "a molecule of H₂O", "lengths_Å": {"O160–H161": 0.96}, "stiff_vibrations_per_cm": [1629, 3778, 3882], "bonded_neighbours_Å": {"O160": "H161 0.96, H162 0.96", "H161": "O160 0.96"}, "bader_charges_e": {"O160": -1.25, "H161": 0.62}, "homo_lumo_gap_eV": {"r²SCAN+rVV10": 7.19, "HSE06-D3(BJ)": 7.95}}, {"state": "the adsorbed complex", "is": "a minimum off the path, the lowest that was found with the gas whole, which may lie at another site", "energy_eV": -0.68, "lengths_Å": {"O160–H161": 0.97, "H161–F158": 1.91, "H162–F157": 2.05}, "stiff_vibrations_per_cm": [1676, 3620, 3739], "bonded_neighbours_Å": {"F157": "Hf85 2.01", "F158": "Hf85 2.03", "O160": "H162 0.97, H161 0.97", "H161": "O160 0.97", "H162": "O160 0.97"}, "bader_charges_e": {"F157": -0.77, "F158": -0.77, "O160": -1.31, "H161": 0.65, "H162": 0.65, "sum over the atoms from the gas": -0.01}, "gap_eV": {"r²SCAN+rVV10": 4.08, "HSE06-D3(BJ)": 4.63}, "dipole_e_Å": 0.12}, {"state": "the path's start", "is": "a minimum", "energy_eV": -0.15, "lengths_Å": {"Hf85–O160": 2.27, "N79–H161": 3.24, "O160–H161": 0.98, "Hf85–N79": 2.2}}, {"state": "saddle 1", "is": "a saddle", "energy_eV": 0.57, "lengths_Å": {"Hf85–O160": 2.16, "N79–H161": 1.33, "O160–H161": 1.25, "Hf85–N79": 2.33}, "angles_deg": {"H161–O160–Hf85": 75, "N79–Hf85–O160": 67, "O160–H161–N79": 149, "Hf85–N79–H161": 67}, "imaginary_wavenumber_per_cm": 1193, "stiff_vibrations_per_cm": [1533, 1631, 3518], "bonded_neighbours_Å": {"N79": "H161 1.33, Si67 1.73, Si43 1.75, Hf85 2.33", "Hf85": "F158 1.96, F157 1.97, N94 2.04, N99 2.30, N79 2.33, O160 2.16, H161 2.19", "O160": "H162 0.97, H161 1.25, Hf85 2.16", "H161": "O160 1.25, N79 1.33, Hf85 2.19"}, "bader_charges_e": {"N79": -2.11, "Hf85": 2.61, "O160": -1.3, "H161": 0.53, "sum over the atoms from the gas": -0.14}, "gap_eV": {"r²SCAN+rVV10": 4.05, "HSE06-D3(BJ)": 4.59}, "dipole_e_Å": 0.24, "other_bonds_since_the_reactants": "Hf85–N103 parted"}, {"state": "intermediate 1", "is": "a minimum", "energy_eV": -0.26, "lengths_Å": {"Hf85–O160": 2.04, "N79–H161": 1.03, "O160–H161": 2.94, "Hf85–N79": 2.49}}, {"state": "saddle 2", "is": "a saddle", "energy_eV": -0.05, "lengths_Å": {"Hf85–O160": 1.97, "N79–H161": 1.02, "O160–H161": 2.65, "Hf85–N79": 3.21}, "angles_deg": {"H161–O160–Hf85": 73, "N79–Hf85–O160": 77, "O160–H161–N79": 128, "Hf85–N79–H161": 58}, "stiff_vibrations_per_cm": [3345, 3461], "bonded_neighbours_Å": {"N79": "H161 1.02, Si67 1.73, Si43 1.74", "Hf85": "F158 1.92, F157 1.95, O160 1.97, N94 2.10, N99 2.30", "O160": "H162 0.98, Hf85 1.97", "H161": "N79 1.02"}, "bader_charges_e": {"N79": -1.99, "Hf85": 2.62, "O160": -1.34, "H161": 0.43, "sum over the atoms from the gas": -0.24}, "gap_eV": {"r²SCAN+rVV10": 4.16, "HSE06-D3(BJ)": 4.69}, "dipole_e_Å": 0.07, "other_bonds_since_the_reactants": "Hf85–N103 parted"}, {"state": "the path's end", "is": "a minimum", "energy_eV": -1.01, "lengths_Å": {"Hf85–O160": 1.93, "N79–H161": 1.02, "O160–H161": 2.61, "Hf85–N79": 3.86}, "stiff_vibrations_per_cm": [3364, 3427], "bonded_neighbours_Å": {"N79": "H161 1.02, Si43 1.70, Si67 1.70", "Hf85": "O160 1.93, F157 1.94, F158 1.97, N94 2.12, N148 2.37, N99 2.43", "O160": "H162 0.98, Hf85 1.93", "H161": "N79 1.02"}, "bader_charges_e": {"N79": -2.03, "Hf85": 2.62, "O160": -1.34, "H161": 0.48, "sum over the atoms from the gas": -0.19}, "gap_eV": {"r²SCAN+rVV10": 4.21, "HSE06-D3(BJ)": 4.79}, "dipole_e_Å": -0.09, "other_bonds_since_the_reactants": "Hf85–N148 formed, and Hf85–N103 parted"}]}, "structures": {"about": "Positions in Å of the reacting groups and the atoms that hold them, with the vacuum along +z. The minima and saddles are r²SCAN+rVV10's. The slab is periodic in its plane, so two bonded atoms may be printed a cell apart.", "the path's start": "Si43 1.52 2.17 10.16; Si67 2.66 -0.22 11.53; N79 1.90 1.30 11.58; Hf85 1.72 2.00 13.66; N94 2.23 3.93 13.23; N99 -0.36 2.57 13.06; N148 0.16 5.16 14.43; F157 3.05 0.92 14.65; F158 0.97 2.60 15.40; O160 0.42 0.22 14.15; H161 -0.28 -0.09 13.54; H162 1.18 -0.40 13.86", "saddle 1": "Si43 1.49 2.17 10.15; Si67 2.71 -0.27 11.52; N79 1.81 1.21 11.58; Hf85 1.71 2.03 13.77; N94 2.22 3.95 13.29; N99 -0.37 2.71 13.05; N148 0.19 5.27 14.47; F157 3.02 0.95 14.75; F158 0.84 2.47 15.47; O160 0.30 0.43 13.40; H161 0.80 0.69 12.29; H162 0.84 -0.36 13.61", "saddle 2": "Si43 1.50 2.20 10.12; Si67 2.70 -0.25 11.54; N79 1.87 1.26 11.53; Hf85 1.39 2.32 14.52; N94 2.18 3.89 13.36; N99 -0.42 2.59 13.14; N148 0.09 5.27 14.40; F157 3.15 1.80 15.19; F158 0.64 3.07 16.12; O160 0.68 0.49 14.59; H161 1.00 1.09 12.03; H162 1.13 -0.19 14.04", "the path's end": "Si43 1.51 2.21 10.10; Si67 2.69 -0.22 11.54; N79 1.97 1.33 11.47; Hf85 1.21 2.93 14.89; N94 2.22 3.87 13.28; N99 -0.26 2.29 13.07; N148 0.22 5.05 14.45; F157 2.26 3.77 16.29; F158 -0.43 2.55 15.91; O160 2.00 1.18 14.72; H161 2.18 1.97 12.24; H162 1.96 0.35 14.20"}, "notes_on_the_results": {"doubts": ["The path's start lies 0.53 eV above the adsorbed complex. No path up to it was converged, so a higher saddle may lie there."]}, "run_times": ["r²SCAN+rVV10 relaxation in VASP, with the learned potential PET-MAD choosing the steps (157 atoms): 1,563 s on 16 vCPUs (AMD EPYC).", "r²SCAN+rVV10 single point in VASP, after a rough start in RPBE, 18 runs (157 to 162 atoms): 240 to 497 s each on 32 vCPUs (AMD EPYC, Intel Xeon).", "search for the lowest product with the learned potential PET-MAD and D3(BJ), 4 runs (159 to 162 atoms): 447 to 1,085 s each on 16 vCPUs (AMD EPYC, Intel Xeon).", "r²SCAN+rVV10 relaxation in VASP, with the learned potential PET-MAD choosing the steps, 12 runs (157 to 162 atoms): 283 to 1,071 s each on 32 vCPUs (AMD EPYC, Intel Xeon).", "r²SCAN+rVV10 relaxation of a molecule in VASP, with the learned potential PET-MAD choosing the steps, 2 runs (2 to 3 atoms): 79 to 112 s each on 8 vCPUs (AMD EPYC).", "r²SCAN+rVV10 single point of a molecule in VASP, after a rough start in RPBE, 2 runs (2 to 3 atoms): 91 to 94 s each on 8 vCPUs (AMD EPYC).", "relaxations with the learned potential PET-MAD and D3(BJ) (159 atoms): 1,006 s on 8 vCPUs (AMD EPYC).", "search for the step's paths with the learned potential PET-MAD and D3(BJ) (162 atoms): 7,443 s on 16 vCPUs (AMD EPYC).", "starts for a second search with the learned potential PET-MAD and D3(BJ) (162 atoms): 459 s on 8 vCPUs (AMD EPYC).", "searches for saddles and their ends with a learned potential, and not DFT (162 atoms): 142 s on one shared H100.", "single points on a second search's paths with the learned potential PET-MAD and D3(BJ) (162 atoms): 201 s on 4 vCPUs (AMD EPYC).", "r²SCAN+rVV10 search for saddles and their ends in VASP, with the learned potential PET-MAD choosing the steps (162 atoms): 7,421 s on 32 vCPUs (AMD EPYC).", "first guesses at the step's saddles with the learned potential PET-MAD and D3(BJ) (162 atoms): 576 s on 16 vCPUs (AMD EPYC).", "relaxations with a learned potential, and not DFT (162 atoms): 66 s on one shared H100.", "checks of the proposed structures with the learned potential PET-MAD and D3(BJ) (162 atoms): 35 s on 8 vCPUs (AMD EPYC).", "rev-vdW-DF2 single point of a molecule in VASP, after a rough start in RPBE (3 atoms): 38 s on 8 vCPUs (Intel Xeon).", "RPBE single point of a molecule in VASP, after a rough start in RPBE (3 atoms): 19 s on 8 vCPUs (Intel Xeon).", "HSE06-D3(BJ) single point of a molecule in VASP, after a rough start in RPBE (3 atoms): 25 s on 8 vCPUs (Intel Xeon).", "rev-vdW-DF2 single point in VASP, after a rough start in RPBE, 5 runs (159 to 162 atoms): 229 to 433 s each on 16 vCPUs (AMD EPYC, Intel Xeon).", "RPBE single point in VASP, after a rough start in RPBE, 5 runs (159 to 162 atoms): 205 to 299 s each on 16 vCPUs (AMD EPYC, Intel Xeon).", "HSE06-D3(BJ) single point in VASP, after a rough start in RPBE, 5 runs (159 to 162 atoms): 532 to 2,257 s each on 32 vCPUs (AMD EPYC, Intel Xeon).", "r²SCAN+rVV10 force constants by finite differences in VASP, 5 runs (159 to 162 atoms): 1,795 to 6,107 s each on 32 vCPUs (AMD EPYC, Intel Xeon).", "r²SCAN+rVV10 force constants by finite differences in VASP (3 atoms): 425 s on 8 vCPUs (Intel Xeon).", "search for adsorbed complexes with the learned potential PET-MAD and D3(BJ) (162 atoms): 723 s on 16 vCPUs (Intel Xeon)."]}